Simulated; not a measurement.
{"formula": "TiPd5", "space_group": "Cmmm", "property": "electric field gradients and quadrupole couplings", "method": {"name": "r²SCAN", "program": "our DFT code", "known_error": "In our tests on 74 crystals, 83 quadrupole couplings of various elements lay typically 10% from the measured ones, and within 25% four times in five, though small ones can be far off."}, "notes": ["The gradients are for atoms at rest. Vzz is the tensor's principal value of largest size. A coupling is the size of eQVzz/h, for the isotope's tabulated quadrupole moment Q (Stone, IAEA, INDC(NDS)-0833, 2021). A site's number counts its element's sites in the structure's order."], "caution": "Some of these results are doubtful; see the notes after them.", "structure": {"cell": {"a": 3.915, "b": 11.542, "c": 3.942}, "sites": [["Ti", "2a", 0, 0, 0], ["Pd", "2c", 0.5, 0, 0.5], ["Pd", "4i", 0, 0.3392, 0], ["Pd", "4j", 0, 0.1639, 0.5]], "relaxed_in": "r²SCAN", "starting_structure": "a calculated one, made by putting other elements into a structure from the Materials Project or the Crystallography Open Database and relaxing it with the learned potential PET-OMat"}, "values": {"sites": {"Ti": {"Vzz_1e21_V_per_m2": 0.72, "asymmetry": 0.98, "isotope": "49Ti", "quadrupole_coupling_size_MHz": 4.28, "highest_NQR_line_MHz": 0.822}, "Pd1": {"Vzz_1e21_V_per_m2": -8.86, "asymmetry": 0.1, "isotope": "105Pd", "quadrupole_coupling_size_MHz": 141, "highest_NQR_line_MHz": 42.3}, "Pd2": {"Vzz_1e21_V_per_m2": -5.69, "asymmetry": 0.23, "isotope": "105Pd", "quadrupole_coupling_size_MHz": 90.7, "highest_NQR_line_MHz": 26.9}, "Pd3": {"Vzz_1e21_V_per_m2": -5.43, "asymmetry": 0.06, "isotope": "105Pd", "quadrupole_coupling_size_MHz": 86.7, "highest_NQR_line_MHz": 26.0}}}, "ground_state": {"method": "r²SCAN", "program": "our DFT code", "energy_above_hull_meV_per_atom": 0, "magnetic_order": "none"}, "notes_on_the_results": {"notes": ["The gradient at Pd1, Pd2 and Pd3 is what is left of large parts that cancel. In our repeats of gradients over 0.3 × 10²¹ V/m² that passed our other checks, our DFT code's and VASP's sizes differed by over a quarter at 3 of 36 sites of Pd and 12 of 55 of Pt.", "At Pd1, Pd2 and Pd3, a coarser mesh of k-points may change the gradient by up to a quarter, or by 0.04 × 10²¹ V/m² where it is small.", "Where the asymmetry is near 1, Vzz's sign and axis say little."]}, "run_times": {"this_property": ["Our DFT code, r²SCAN single point with electric field gradients (6 atoms, 4,500 k-points): 14 s on 16 vCPUs (AMD EPYC).", "Our DFT code, r²SCAN single point with electric field gradients (6 atoms, 2,112 k-points): 22 s on 4 vCPUs (AMD EPYC).", "Together these used 5.2 vCPU-minutes."]}}